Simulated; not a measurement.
{"formula": "Ca2LaIn3", "space_group": "Cmmm", "property": "optical response and colour of a metal", "method": {"name": "r²SCAN", "program": "dft", "known_error": "In our tests on 21 metals, its reflectance near 633 nm missed the measured one by 4 percentage points in the median, but by 19 to 28 in copper, TiN and AuAl₂, and in an earlier test by 38 in VN."}, "notes": ["The spectrum is that of independent particles, without local fields or spin–orbit coupling. The free electrons' damping isn't calculated, but taken as 0.1 eV. The transitions between bands are smeared by 0.1 eV, and their lifetimes, which would smooth peaks and dips, are left out.", "A reflectance is a flat surface's at normal incidence, and the colour is that of its mirror reflection in daylight. They and ε are means over polarisations. The film is free-standing and has that mean ε, and the sunlight is AM1.5G. The sphere is far smaller than the wavelength, and a value for a range is a mean over photon energy.", "r²SCAN misplaces the f levels of La, so the transitions from or to them are unreliable.", "The lowest plasmon is taken as the first energy at which ε₁ rises through zero with an ε₂ under 2, or under 5 if that zero is sharp. The strongest peak of energy loss can lie far higher. Over 8 eV ε₁ often grazes zero, so the plasmon can be many eV wide, and another zero could have counted. Its energy hasn't been tested against measurement."], "structure": {"cell": {"a": 5.474, "b": 16.49, "c": 7.78}, "sites": [["Ca", "2a", 0, 0, 0], ["Ca", "2d", 0, 0, 0.5], ["Ca", "4i", 0, 0.3316, 0], ["La", "4j", 0, 0.3398, 0.5], ["In", "4l", 0, 0.5, 0.2319], ["In", "8n", 0, 0.1665, 0.2401]], "relaxed_in": "r²SCAN", "starting_structure": "a calculated one from the Alexandria database"}, "values": {"unscreened_plasma_energy_of_free_electrons_eV": 3.63, "least_unscreened_plasma_energy_over_polarisations_eV": 3.5, "polarisation_of_plasmon_and_onset": "none, as they are those of the mean ε", "lowest_plasmon_eV": 11.45, "interband_onset_eV": null, "reflectance_percent": {"450 nm": 59, "550 nm": 60, "633 nm": 61, "650 nm": 61}, "permittivity_at_633_nm": {"ε1": -6.8, "ε2": 21}, "interband_ε2": {"0.5 eV": 65, "0.75 eV": 34, "1 eV": 27, "1.25 eV": 25, "1.5 eV": 24, "2 eV": 20, "3 eV": 9.5, "5 eV": 4.3}, "plasmonic_quality_−ε1/ε2_at_633_nm": 0.32, "colour_CIELAB": {"L*": 82, "a*": 1, "b*": 1, "C*": 1}, "sunlight_absorbed_by_an_opaque_piece_percent": 38, "daylight_through_a_10_nm_film_percent": 25, "width_of_hyperbolic_range_eV": 0.0, "absorption_of_a_small_sphere_in_water_um2_per_um3": {"400 to 700 nm": 19, "700 to 1350 nm": 5.7}, "mean_interband_ε2_from_800_to_2500_nm": 32}, "ground_state": {"method": "r²SCAN", "program": "dft", "energy_above_hull_meV_per_atom": 6, "magnetic_order": "none"}, "notes_on_the_results": {"notes": ["The free electrons' plasma energy is 3.63 eV (3.5 along a, 3.7 along b and 3.7 along c). With the transitions between bands, the lowest plasmon lies at 11.45 eV, where the mean ε₁ rises through zero and ε₂, with the free electrons' part, is 0.25.", "Up to 8 eV, the mean ε₂ of the transitions between bands has local peaks of 4.9 at 5.5 eV and 2.6 at 7.3 eV. It is already over 1 at 0.3 eV, the lowest energy that is looked at, so no onset is given. A clear window, in which it stays under 1 just above the plasmon, is looked for only where the plasmon lies under 5 eV.", "Between 0.5 and 5 eV, a small sphere of it in water absorbs with its most prominent peak at 4.65 eV, where its cross-section for each volume is 127 μm² per μm³ and ε is −3.6 + 3.0i for the polarisation that absorbs most. The sphere's plasmon needs ε₁ near −3.5 and a small ε₂."]}, "run_times": {"this_property": ["r²SCAN single point with independent-particle optics (12 atoms, 200 k-points, 139 empty bands, k·p interpolation between the k-points): 77 min on 4 vCPUs (AMD EPYC)."]}}